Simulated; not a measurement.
{"formula": "LuSnSbO6", "space_group": "P312", "property": "refractive index and optical absorption", "method": {"name": "r²SCAN by independent particles, moved to HSE06's gap, without excitons, local fields, phonons or spin–orbit coupling", "program": "dft", "known_error": "In our tests on 54 crystals with direct gaps over 1.2 eV, it missed the refractive index measured below the gap by 3% on average, while Abbe numbers were about a quarter too high, and absorption near the edge was often only half the measured."}, "notes": ["If p, d or f levels of Sb form a band edge, spin–orbit coupling mixes them, which can shrink the spread between polarisations.", "r²SCAN puts lutetium's filled 4f level too high, so it may form the valence top here or mix into it, where a real crystal's doesn't.", "The remaining notes are on the crystal's structure and ground state.", "The gap in r²SCAN is typically 20 to 30% too narrow, by our tests."], "values": {"refractive_index_at_long_wavelengths": 1.89, "electronic_permittivity": 3.58, "refractive_index_at_589_nm": 1.92, "refractive_index_at_589_nm_by_polarisation": {"across c": 1.94, "along c": 1.88}, "birefringence_at_long_wavelengths": 0.057, "birefringence_at_589_nm": 0.058, "abbe_number": 46, "onset_of_direct_absorption_at_1_per_μm_eV": 4.88, "onset_above_band_gap_eV": 0.14, "onset_of_direct_absorption_at_10_per_μm_eV": 5.81, "direct_absorption_at_589_nm_per_μm": 0, "efficiency_of_an_ideal_solar_cell_0.5_μm_thick_by_direct_absorption_percent": 0.0}, "structure": {"cell": {"a": 5.273, "c": 4.751}, "sites": [["Lu", "1a", 0, 0, 0], ["Sn", "1d", "1/3", "2/3", 0.5], ["Sb", "1f", "2/3", "1/3", 0.5], ["O", "6l", 0.3575, 0.0105, 0.2706]], "relaxed_in": "r²SCAN", "starting_structure": "a calculated one, made by putting other elements into a structure from the Materials Project or the Crystallography Open Database and relaxing it with the learned potential PET-OMat"}, "ground_state": {"method": "r²SCAN", "program": "dft", "energy_above_hull_meV_per_atom": 31, "magnetic_order": "none"}, "notes_on_the_results": {"notes": ["Every transition is moved up by 1.14 eV, which makes the least direct gap 4.81 eV, as in HSE06. The band gap in HSE06 is 4.74 eV, and without phonons nothing is absorbed between the two.", "The transition across r²SCAN's least direct gap, at Γ, is allowed: its Kane energy 2|p|²/m is 2.00 eV, as a mean over polarisations (0.00 across c and 6.0 along c).", "Some polarisation reaches 1 per μm at 4.82 eV, and at 5.15 eV all of them do, a spread of 0.34 eV. By axis, it is first reached at 5.15 eV across c and 4.82 eV along c.", "Up to 12 eV, the mean ε₂, smoothed by 0.1 eV, has peaks of 2.0 at 7.1 eV, 5.2 at 9.7 eV and 5.9 at 10.4 eV.", "The onsets share the error of HSE06's gap. In our tests on crystals other than halides to which it gave 4 to 6 eV, HSE06 missed 14 measured band gaps by 0.4 eV on average, nearly always too narrow, and 28 edges of absorption by as much, either way."]}, "run_times": {"this_property": ["HSE06 single point with band energies (9 atoms, 4×4×4 k-mesh, bands at 3 k-points): 13 s on 16 vCPUs (AMD EPYC).", "r²SCAN single point with independent-particle optics (9 atoms, 150 k-points, 76 bands, k·p interpolation between the k-points): 28 s on 4 vCPUs (Intel Xeon).", "r²SCAN single point with independent-particle optics (9 atoms, 150 k-points, 1 k-point for the optics, 21 empty bands): 13 s on 4 vCPUs (Intel Xeon).", "Together these used 6.2 vCPU-minutes."]}}